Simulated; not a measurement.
{"formula": "Nb3WTe6Se2", "space_group": "Imm2", "property": "electric field gradients and quadrupole couplings", "method": {"name": "r²SCAN+rVV10", "program": "dft", "known_error": "In our tests on 74 crystals, none a known magnet or with a U, 83 quadrupole couplings lay typically 10% from the measured ones, but small ones can be far off, and in four salts with nearly degenerate d orbitals Fe's Mössbauer splittings were mostly 1.6 to 3 times too large."}, "notes": ["The gradients are for atoms at rest. Vzz is the tensor's principal value of largest size. A coupling is the size of eQVzz/h, for the isotope's tabulated quadrupole moment Q (Stone, IAEA, INDC(NDS)-0833, 2021). A site's number counts its element's sites in the structure's order.", "Spin–orbit coupling is left out, which can move the gradients at and beside W and Te. In our tests it moved some heavy elements' by next to nothing, and Bi's in Bi₂Se₃ by over half.", "We haven't compared a gradient at W with measurement, so the known error doesn't cover it.", "The remaining notes are on the crystal's structure and ground state.", "r²SCAN+rVV10 can give a metal moments that are too large, or that the real one lacks, and can choose the wrong order."], "caution": "Some of these results are doubtful; see the notes after them.", "structure": {"cell": {"a": 3.604, "b": 27.034, "c": 6.245}, "sites": [["Nb", "2a", 0, 0, 0], ["Nb", "4d", 0, 0.2494, 0.0238], ["W", "2b", 0, 0.5, 0.0451], ["Te", "4d", 0, 0.182, 0.3591], ["Te", "4d", 0, 0.3191, 0.3554], ["Te", "4d", 0, 0.4356, 0.6988], ["Se", "4d", 0, 0.0606, 0.682]], "relaxed_in": "r²SCAN+rVV10", "starting_structure": "a calculated one, made by putting other elements into a structure from the Materials Project or the Crystallography Open Database and relaxing it with the learned potential PET-OMat"}, "values": {"sites": {"Nb1": {"Vzz_1e21_V_per_m2": -6.16, "asymmetry": 0.95, "Vzz_axis": "along b", "isotope": "93Nb", "quadrupole_coupling_size_MHz": 47.7, "highest_NQR_line_MHz": 7.34}, "Nb2": {"Vzz_1e21_V_per_m2": -7.28, "asymmetry": 0.17, "Vzz_axis": "along b", "isotope": "93Nb", "quadrupole_coupling_size_MHz": 56.3, "highest_NQR_line_MHz": 9.36}, "W": {"Vzz_1e21_V_per_m2": -18.9, "asymmetry": 0.77}, "Te1": {"Vzz_1e21_V_per_m2": -9.0, "asymmetry": 0.11}, "Te2": {"Vzz_1e21_V_per_m2": -12.5, "asymmetry": 0.12}, "Te3": {"Vzz_1e21_V_per_m2": 12.6, "asymmetry": 0.71}, "Se": {"Vzz_1e21_V_per_m2": -9.8, "asymmetry": 0.66}}}, "ground_state": {"method": "r²SCAN+rVV10", "program": "dft", "energy_above_hull_meV_per_atom": 51, "magnetic_order": "antiferromagnetic", "kind_of_order_is_decided_in_this_method": false}, "notes_on_the_results": {"notes": ["By Löwdin's projections, Nb1's d orbitals hold 4.31 electrons, and dxy + dx²−y² − (dxz + dyz)/2 − dz² is −0.05, with z along the axis of Vzz; Nb2's d orbitals hold 4.35 electrons, and dxy + dx²−y² − (dxz + dyz)/2 − dz² is −0.12, with z along the axis of Vzz. These counts move charge from anions to cations, so they compare only between sites with like neighbours, and to about 0.03 electron. A positive imbalance makes Vzz more positive, but uneven p orbitals, which aren't counted, often outweigh it.", "At W, Te1, Te2, Te3 and Se, a coarser mesh of k-points may change the gradient by up to a quarter, or by 0.04 × 10²¹ V/m² where it is small.", "The gradients are those of the magnetic state, whose order, uneven filling of the orbitals or slight distortion can give a site a gradient or an asymmetry that the structure's symmetry forbids. Where it makes a site's atoms differ, the largest is given. Vzz runs from −7.28 to −6.88 at Nb2 and from −9.00 to −8.40 at Te1. An NQR line leaves out the hyperfine field of that order, which would split it.", "Where the asymmetry is near 1, Vzz's sign and axis say little.", "The remaining notes are on the crystal's structure and ground state.", "The magnetic order is undecided, since the lowest states are too close to rank with confidence.", "In its magnetic order, a distortion shifts atoms by up to 0.01 Å, which is averaged out in the structure that is given."]}, "run_times": {"this_property": ["r²SCAN+rVV10 single point with electric field gradients, 2 runs (24 atoms, spin-polarised): 5.7 min (180 k-points) and 14 min (400 k-points) on 16 vCPUs (AMD EPYC).", "r²SCAN+rVV10 single point (24 atoms, 196 k-points, spin-polarised): 9.2 min on 16 vCPUs (AMD EPYC).", "Together these used 7.6 vCPU-hours."]}}